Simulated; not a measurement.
{"formula": "Cs2YScTe4", "space_group": "P2/m", "property": "relaxed structure and formation energy", "method": {"name": "r²SCAN+rVV10", "program": "dft"}, "notes": ["A learned potential took the relaxation's first steps, and DFT finished it. No distortion of lower symmetry was looked for, except any that an order of spins or orbitals brings, so the crystal may be unstable against one.", "The values with spin–orbit coupling rest on a further run, with no atom moved. All the others leave it out.", "The hull is built from a list of measured and predicted phases of these elements, in the same method. Most of those were relaxed by a learned potential and then loosely by DFT, which in a few left the potential's cell as it was.", "In our tests the cohesive energies of 22 transition metals missed by 0.4 eV per atom on average, and a compound carries its elements' errors in proportion.", "A label such as Cs1 counts that element's sites, in the structure's order.", "The formation energy is relative to bcc Cs, hcp Y (ferromagnetic in r²SCAN+rVV10, unlike the real metal; the moments lower that metal by about 40 meV per Y atom), hcp Sc (ferromagnetic in r²SCAN+rVV10, unlike the real metal; the moments lower that metal by about 40 meV per Sc atom) and trigonal Te.", "Our list of phases has no other structure of this formula, so none was compared.", "The gap in r²SCAN+rVV10 is typically 20 to 30% too narrow, by our tests.", "With spin–orbit coupling a gap in r²SCAN+rVV10 is usually too narrow, so it needn't be nearer the real one than the gap without."], "values": {"formation_energy_eV_per_atom": -1.57, "energy_above_hull_meV_per_atom": 9, "cohesive_energy_eV_per_atom": 4.09, "band_gap_eV": 1.27, "gap_is_direct": true, "least_direct_gap_eV": 1.27, "density_g_per_cm3": 5.08, "volume_Å3_per_atom": 37.2, "magnetic_order": "none", "formation_energy_with_spin_orbit_eV_per_atom": -1.563, "band_gap_with_spin_orbit_eV": 0.99, "least_direct_gap_with_spin_orbit_eV": 0.99, "dimensions_of_bonding": 3, "is_polar": false, "nearest_neighbours_Å": {"Sc–Te": 2.98, "Y–Te": 3.08, "Cs–Te": 3.72}, "neighbours": {"Cs1": "6 Te at 3.80 Å", "Cs2": "6 Te at 3.72 Å", "Y": "6 Te (4 at 3.08 and 2 at 3.09 Å) [YTe₆ octahedron, angles 85 to 95°]", "Sc": "6 Te (2 at 2.98 and 4 at 2.99 Å) [ScTe₆ octahedron, angles 85 to 95°]", "Te1": "1 Sc at 2.98 Å, 2 Y at 3.08 Å and 3 Cs (2 at 3.72 and 1 at 3.80 Å)", "Te2": "2 Sc at 2.99 Å, 1 Y at 3.09 Å and 3 Cs (1 at 3.72 and 2 at 3.80 Å)"}, "lowest_mixture_of_other_formulas": [{"formula": "CsScTe2", "space_group": "P6_3/mmc", "share_of_atoms": 0.5, "formation_energy_eV_per_atom": -1.485, "structure_is_from": "Alexandria"}, {"formula": "CsYTe2", "space_group": "P6_3/mmc", "share_of_atoms": 0.5, "formation_energy_eV_per_atom": -1.673, "structure_is_by_analogy": true}], "energy_above_that_mixture_meV_per_atom": 9}, "structure": {"cell": {"a": 7.647, "b": 4.41, "c": 9.184, "beta": 106.07}, "sites": [["Cs", "1a", 0, 0, 0], ["Cs", "1e", 0.5, 0.5, 0], ["Y", "1f", 0, 0.5, 0.5], ["Sc", "1g", 0.5, 0, 0.5], ["Te", "2m", 0.24, 0, 0.6891], ["Te", "2n", 0.2819, 0.5, 0.3158]], "relaxed_in": "r²SCAN+rVV10", "before_relaxation": {"source": "a calculated one from the Alexandria database", "space_group": "P2/m", "cell": {"a": 7.74, "b": 4.467, "c": 9.241, "beta": 106.18}, "sites": [["Cs", "1a", 0, 0, 0], ["Cs", "1e", 0.5, 0.5, 0], ["Y", "1f", 0, 0.5, 0.5], ["Sc", "1g", 0.5, 0, 0.5], ["Te", "2m", 0.2396, 0, 0.6875], ["Te", "2n", 0.2827, 0.5, 0.3174]]}}, "notes_on_the_results": {"notes": ["Through its 6 Te, Y shares edges with 2 Y and 4 Sc. Through its 6 Te, Sc shares edges with 4 Y and 2 Sc. That count leaves out Cs.", "No moments survive from a start with parallel spins.", "The band gap is direct, at Γ. The conduction bands are as low at the zone-boundary point k = (0.5, 0.5, −0.5), to within 0.01 eV. Here k is in the reciprocal axes of the conventional cell."], "on_the_method": {"known_error": "On compounds with a large volume per atom in our tests, it missed measured formation enthalpies by 0.06 eV per atom and volumes by 1.7% on average. Its competing phases and elements may have used any of our builds. Put on one zero, their energies agreed within 0.13 meV per atom in nine of ten, but about one magnetic run in fifty ended in another state."}}, "run_times": {"relaxation_and_ground_state": ["The learned potential PET-MAD, first guess at the structure, which DFT may not use (8 atoms): 14 s on 4 vCPUs (AMD EPYC).", "r²SCAN+rVV10 single point, 2 runs (8 atoms): 12 s (24 k-points) and 24 s (32 k-points, spin-polarised) on 4 vCPUs (Intel Xeon).", "r²SCAN+rVV10 relaxation (8 atoms, 32 k-points, 6 steps): 23 s on 4 vCPUs (Intel Xeon).", "r²SCAN+rVV10 relaxation (8 atoms, 140 k-points, 3 steps): 13 s on 16 vCPUs (Intel Xeon).", "r²SCAN+rVV10 single point with band energies (8 atoms, 32 k-points, bands at 88 k-points): 10 s on 16 vCPUs (Intel Xeon).", "r²SCAN+rVV10 single point with band energies (8 atoms, 32 k-points, bands at 19 k-points): 15 s on 4 vCPUs (Intel Xeon).", "r²SCAN+rVV10+SOC single point with band energies, 2 runs (8 atoms, 24 k-points): 7 s (bands at 12 k-points) and 7 s (with a search for the band edges over many further k-points) on 16 vCPUs (AMD EPYC).", "Together these used 16 vCPU-minutes."]}}